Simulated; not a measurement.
{"formula": "KNa2P3O9", "space_group": "P-1", "property": "point defect", "of": {"defect": "Mg on Na's site", "site": ["Na", "2i", 0.2274, 0.9273, 0.8294]}, "method": {"name": "r²SCAN supercell at one k-point, searched from several starting structures in PBEsol, corrected for its size, and set against HSE06's band edges", "program": "VASP 6.6.1, with our DFT code for the band edges and the permittivity, and pydefect 0.10.1 for the correction"}, "notes": ["Charges from +1 to −1 were calculated, in a supercell of 90 atoms whose images lie 10.8 Å apart. There, at one mean-value k-point, away from Γ, VASP relaxed twelve defect structures with PBEsol, and then, with r²SCAN, the best at each charge that the defect held. A relaxation stops, often at its first step in the second functional, once it is predicted to gain under 4 meV more in the first or 8 meV in the second, and that gain is counted. One that runs out of steps may have up to 50 meV left. The size correction (after Kumagai and Oba) uses a static permittivity of 5.4 to 6.7 by axis. Of two sites it is on the one that is lowest at a charge of +1, by 0.18 eV in PBEsol. Its other charges were started only there, and on another site its levels may differ.", "This Mg has its usual valence at a charge of +1, so at −1 the last electrons may be trapped on the host's atoms beside it, or lie in its own 3s shell. Only the nearest neighbours are listed, so longer bonds may be left out. HSE06 often makes so wide a gap too narrow, by a few tenths of an eV or, in the widest, by over 2 eV, so levels may lie further from one edge or both than is given, and one just inside the true gap may be missed. The edges' error also passes into the formation energies of charged states, and of those with a shallow or localised carrier.", "The remaining notes are on the crystal's structure and ground state.", "The gap in r²SCAN is typically 20 to 30% too narrow, by our tests."], "caution": "Some of these results are doubtful; see the notes after them.", "values": {"host_band_gap_eV": 7.16, "stable_charges": [1], "further_charges_may_be_stable": true, "transition_levels": [], "formation_energy_with_fermi_level_at_valence_band_top_eV": {"+1": -3.18}, "formation_energy_with_fermi_level_in_mid_gap_eV": 0.4, "growth_for_these_energies": {"favours_the_defect": "most", "chemical_potentials_from_elements_at_0_K_eV": {"Mg": -3.79, "Na": -2.13}, "in_equilibrium_with": ["elemental P", "solid NaPO₃ from the Materials Project", "solid Na₂MgP₂O₇ (structure by analogy)", "solid Na₃Mg₂P₅O₁₆ from the Materials Project"]}}, "structure": {"cell": {"a": 6.728, "b": 6.878, "c": 9.449, "alpha": 86.91, "beta": 70.04, "gamma": 75.55}, "sites": [["K", "2i", 0.1588, 0.4648, 0.1628], ["Na", "2i", 0.2274, 0.9273, 0.8294], ["Na", "2i", 0.2851, 0.2166, 0.4869], ["P", "2i", 0.237, 0.7448, 0.4763], ["P", "2i", 0.2931, 0.9547, 0.1942], ["P", "2i", 0.3746, 0.3877, 0.7811], ["O", "2i", 0.0623, 0.6496, 0.5671], ["O", "2i", 0.1492, 0.8723, 0.3503], ["O", "2i", 0.1576, 0.0042, 0.0963], ["O", "2i", 0.248, 0.2659, 0.7386], ["O", "2i", 0.2583, 0.5785, 0.8697], ["O", "2i", 0.3326, 0.867, 0.548], ["O", "2i", 0.3943, 0.1067, 0.2294], ["O", "2i", 0.4317, 0.5682, 0.3662], ["O", "2i", 0.479, 0.7483, 0.1264]], "relaxed_in": "r²SCAN", "starting_structure": "a measured one from the Crystallography Open Database"}, "ground_state": {"method": "r²SCAN", "program": "our DFT code", "energy_above_hull_meV_per_atom": 1, "magnetic_order": "none"}, "notes_on_the_results": {"notes": ["Aligned by the mean electrostatic potential, HSE06's valence-band top lies 0.84 eV below r²SCAN's, and its conduction-band bottom 0.29 eV above r²SCAN's, whose gap is 6.02 eV with the supercell's settings. Unless it is said below, a deep level stays put while those edges move, so its depth changes by that edge's shift.", "At a charge of +1, it has 6 O at 2.10 to 2.26 Å, where Na had 6 O at 2.36 to 2.54 Å. At a charge of −1, it has 6 O at 1.94 to 2.29 Å, where Na had 6 O at 2.36 to 2.54 Å, and 3 O atoms have moved 0.9 to 1.1 Å off their sites.", "These energies put the crystal 1 meV per atom above its competing phases of other formulas, which is within the functional's error, so it is taken as level with them, which narrows the chemical potentials' range or fixes them.", "At a charge of −1 the extra electrons spread widely from each of the search's usual starting structures that settled in PBEsol, whose conduction band lies too low. So four distorted starting structures were relaxed again at a k-point where that band lies 0.85 eV higher. The lowest structure that kept those electrons localised was relaxed in r²SCAN at the usual k-point, and kept them there too.", "At a charge of −1, but for the move of the conduction-band bottom to HSE06's, electrons are bound hardly more deeply than in the perfect crystal, if at all, and may lie on the host. So that charge isn't counted. Whether a charge more negative than +1 is stable isn't known, since that turns on an energy that this method can't give.", "These numbers aren't settled, and are only for information. With the Fermi level at the valence-band top, the formation energy came out at 2.92 eV at a charge of 0 and 7.62 eV at −1. Counted from the valence-band top, the runs put the level (+1/−1) at 5.40 eV.", "O₂ is taken as no richer than at 1000 K and 1 bar, and all else is at 0 K. With the Fermi level less than 3.18 eV above the valence-band top its energy is below zero, so it would form until it had pushed the Fermi level back."], "on_the_method": {"known_error": "Twenty donors' levels were 0.15 eV from measured ones on average, but the seven deeper than 0.1 eV were 0.4 off and the worst 1.4; formation energies were 0.5 eV off for Schottky and Frenkel pairs, nearly all in halides, and a like calculation of neutral oxygen vacancies was 0.8 eV off."}}, "run_times": {"this_property": ["Our DFT code, r²SCAN single point (30 atoms, 24 k-points): 23 s on 4 vCPUs (AMD EPYC).", "Our DFT code, HSE06 single point with band energies (30 atoms, 18 k-points, bands at 3 k-points): 2.1 min on 16 vCPUs (AMD EPYC).", "Our DFT code, r²SCAN single point with band energies (30 atoms, 60 k-points, bands at 4 k-points): 13 s on 16 vCPUs (AMD EPYC).", "Our DFT code, r²SCAN DFPT Γ-point phonons, permittivity and Born charges with their ground state (30 atoms, 24 k-points, further k-points of its own for the field's response): 87 s on 16 vCPUs (AMD EPYC).", "pydefect, finite-size charge corrections, 12 runs: 2 to 3 s each on 4 vCPUs, summing to 27 s.", "Its runs, timed or not, include those on the perfect crystal, and any on an element, but not those behind its hull of competing phases."]}}